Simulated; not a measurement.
{"formula": "FeNi4Zn", "space_group": "C2/m", "property": "band gap", "method": {"name": "HSE06, without phonons or spin–orbit coupling", "program": "dft", "known_error": "In our tests HSE06 closed several narrow gaps, of up to 0.3 eV, and an optical one of 0.75 eV. A zero can also be false where the real crystal has a lower symmetry."}, "notes": ["The remaining notes are on the crystal's structure and ground state.", "r²SCAN puts the magnetic metals Cr, Fe and Co too low in energy beside many of their compounds, so one that has been made can seem unstable, most of all where that element is among its competing phases.", "r²SCAN can give a metal moments that are too large, or that the real one lacks, and can choose the wrong order."], "caution": "The crystal's structure or ground state is in some doubt; see the notes after the results.", "values": {"band_gap_eV": 0.0}, "structure": {"cell": {"a": 8.357, "b": 2.536, "c": 6.903, "beta": 114.43}, "sites": [["Fe", "2a", 0, 0, 0], ["Ni", "4i", 0.3327, 0, 0.1618], ["Ni", "4i", 0.3324, 0, 0.6698], ["Zn", "2c", 0, 0, 0.5]], "relaxed_in": "r²SCAN", "starting_structure": "a calculated one from the Alexandria database"}, "ground_state": {"method": "r²SCAN", "program": "dft", "energy_above_hull_meV_per_atom": 96, "band_gap_eV": 0.0, "magnetic_order": "ferromagnetic", "kind_of_order_is_decided_in_this_method": false}, "notes_on_the_results": {"notes": ["Neither spin has a gap at the Fermi level in HSE06.", "The remaining notes are on the crystal's structure and ground state.", "The magnetic order is undecided, since the lowest states are too close to rank with confidence."]}, "run_times": {"this_property": ["HSE06 single point with band energies (6 atoms, 288 k-points, bands at 10 k-points, spin-polarised): 47 s on 16 vCPUs (AMD EPYC).", "HSE06 single point (6 atoms, 288 k-points, spin-polarised): 32 s on 16 vCPUs (AMD EPYC).", "Together these used 21 vCPU-minutes."]}}